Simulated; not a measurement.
{"material": "amorphous SiO₂/largely crystalline HfO₂ with an oxide layer of 50% Li and 50% Sr", "family": "dipole layers between amorphous silica and largely crystalline hafnia", "design": {"dopant": "Sr", "codopant": "Li", "share": 50}, "added_cations_1e14_per_cm2": {"Li": 3.63, "Sr": 3.63}, "method": "Learned potentials made this structure. NEP89 quenched the two films, and PET-MAD relaxed them, and then, with every mass set to 25 u, melted the middle of the stack at 5000 K, held it at 3200 K for 4.5 ps, cooled it to 1400 K in 9 ps and then to 100 K, and relaxed it. r²SCAN at 500 eV (PAW, Γ point, dipole correction) then relaxed it for up to 12 steps, towards 0.12 eV/Å. Atoms tagged 0 stayed where the potentials put them, and those tagged 2 moved as one body. The undoped stacks' and crystalline oxides' values were calculated beforehand in the DFT code, with the same PAW files. A threshold shift is the vacuum step of a blank, which is the same stack with a layer of HfO₂, less this stack's.", "check_against_measurements": "This method missed its check: for six elements, differences between mean shifts were 0.32 V off, where 0.25 was allowed and predicting no change gives 0.44. That supports a large change's direction, and not its size. The other quantities are unchecked. No measured shift was compared for Li. Measured with Sr alone, in other stacks: the most negative of five caps of unknown dose (Kirsch et al., Applied Physics Letters, 2008), whose shifts were 0.25 to 0.6 V in size (Sivasubramani et al., VLSI Symposium 2007).", "limits": "There is no silicon channel, gate metal or fixed charge, and the layer was put at the interface by hand. The potentials have no explicit long-range electrostatics. PET-MAD's energies favour large dipoles more than r²SCAN's do, so it probably exaggerates differences between layers. The slab's free faces can set its gap. The melt's height is fixed by an assumed volume for each oxide, which the added thickness mostly repeats.", "note": "This is one small glass. Its step scatters from glass to glass by 0.6 to 1.2 V, depending on the layer, so only the mean of many is a prediction. A state's shares are as the DFT code divides it among the atoms, and another division would give other shares.", "zero_of_the_shifts": "The blank only adds HfO₂ to HfO₂, which should shift nothing, yet its vacuum step lies 0.26 ± 0.05 V from that of the stack with no layer, for an unknown cause. So the zero of these shifts is unsure by about that much, and those from the blank were mostly more negative than the measured ones.", "threshold_shift_of_all_cells_V": {"mean": -0.884, "standard_error": 0.082, "cells": 128, "mean_from_the_stack_with_no_layer": -0.619}, "r2SCAN": {"vacuum_step_hafnia_less_silica_eV": -0.719, "slab_gap_eV": 4.238, "highest_filled_state_shares": {"Si": 0.05, "O": 0.93, "Hf": 0.0, "Li": 0.02, "Sr": 0.0}, "lowest_empty_state_shares": {"Si": 0.01, "O": 0.42, "Hf": 0.55, "Li": 0.01, "Sr": 0.01}, "threshold_shift_V": -1.302, "largest_force_left_eV_per_angstrom": 0.136, "dopants": {"Li": {"effective_coordination_number": 2.87, "oxygen_bond_angstrom": 1.924, "share_of_its_oxygens_on_Si": 0.55, "share_of_its_oxygens_on_Hf": 0.45}, "Sr": {"effective_coordination_number": 5.46, "oxygen_bond_angstrom": 2.562, "share_of_its_oxygens_on_Si": 0.44, "share_of_its_oxygens_on_Hf": 0.72}}, "Si_O_Si_bridges": 43, "oxygens_on_one_Si": 9, "O_O_bonds": 0}, "structure_from_the_learned_potentials": {"cell_angstrom": [10.5, 10.5, 28.0], "elements": "Si O O Si O O Si O O O O O O O O O O O Si Si O Si O O O O Si Si O O Si O O Si Si O Si O Si Si O O O O Si Si O O O O O O O Si Si O O O Si Si Si O O Si O O O Si O O O Si O Hf Hf O Hf O O O Hf O O Hf O O O O O O Hf Hf Hf O O O O Hf O Hf Hf O O Hf Hf O O Hf O Hf Hf O Hf O Hf O Hf O O O O O Hf O O Hf O O O Hf O O O O O O O O O O O Hf O Hf O Li Sr Li O Sr Li O O O O Sr Sr Li", "tags": "11011001011100100110111101100100010001010000011110010010001101101000101011122212211221222112121122221112122112222112111122112212112121122122111211111111111111", "positions_angstrom": [[5.725, 9.49, 10.442], [3.368, 6.788, 9.592], [6.627, 9.704, 5.259], [0.158, 2.2, 13.201], [7.955, 6.441, 12.116], [6.718, 4.893, 7.453], [4.509, 2.993, 8.166], [5.886, 2.926, 8.998], [7.6, 8.615, 7.551], [0.989, 9.26, 14.669], [7.429, 4.681, 10.064], [9.132, 1.565, 10.219], [5.556, 5.339, 5.116], [1.045, 4.351, 5.776], [4.316, 9.768, 9.687], [8.348, 3.036, 8.116], [1.243, 9.675, 5.39], [9.825, 4.974, 10.973], [2.272, 7.05, 10.762], [0.204, 8.68, 6.166], [6.542, 8.204, 9.89], [8.343, 0.333, 10.646], [6.782, 0.193, 10.178], [2.968, 7.863, 11.975], [4.457, 6.346, 7.235], [2.306, 2.239, 10.69], [3.723, 9.233, 12.49], [7.862, 9.688, 6.336], [9.864, 2.401, 6.079], [0.337, 6.161, 13.288], [4.021, 10.445, 8.275], [7.293, 3.114, 5.668], [2.915, 6.08, 5.142], [0.491, 5.121, 12.098], [3.371, 5.82, 8.298], [4.822, 3.277, 6.586], [7.117, 3.914, 8.696], [1.107, 10.431, 9.912], [1.555, 5.878, 6.032], [8.418, 5.782, 10.746], [3.652, 4.265, 8.715], [3.831, 10.454, 5.155], [1.917, 5.953, 7.613], [3.85, 1.557, 8.365], [6.113, 4.17, 6.114], [8.128, 0.941, 13.567], [8.669, 6.827, 9.448], [2.872, 10.463, 11.951], [0.533, 0.984, 12.213], [1.891, 1.73, 6.008], [5.171, 9.845, 7.294], [1.818, 5.558, 11.214], [8.015, 0.734, 6.824], [0.844, 2.901, 6.513], [1.766, 0.867, 11.144], [9.223, 9.119, 5.658], [2.683, 10.059, 7.44], [0.941, 3.118, 8.126], [0.347, 9.15, 9.377], [7.93, 8.195, 9.077], [2.395, 0.167, 5.953], [3.958, 9.304, 14.087], [8.296, 10.4, 12.236], [8.362, 2.306, 6.645], [0.939, 7.867, 10.195], [4.749, 7.971, 5.236], [0.517, 7.113, 5.775], [4.431, 6.442, 5.621], [9.093, 9.344, 9.782], [0.293, 8.938, 7.773], [0.75, 3.666, 12.806], [5.069, 9.499, 5.695], [2.7, 5.047, 17.77], [6.437, 1.875, 18.723], [0.906, 1.958, 18.783], [3.7, 9.094, 21.065], [4.818, 7.346, 21.354], [6.183, 0.343, 22.826], [10.219, 7.421, 19.197], [3.699, 5.6, 21.066], [4.815, 0.345, 21.351], [0.746, 1.813, 14.649], [0.136, 3.879, 19.114], [7.481, 9.088, 22.455], [3.7, 2.097, 21.063], [8.23, 5.65, 18.061], [8.951, 5.592, 21.066], [6.227, 2.089, 20.868], [8.625, 0.339, 22.876], [10.247, 1.997, 17.115], [0.127, 0.273, 15.789], [2.232, 9.093, 22.458], [9.041, 7.336, 17.14], [3.376, 3.847, 22.878], [7.218, 7.979, 17.732], [5.207, 3.836, 19.156], [8.625, 3.837, 22.875], [4.815, 3.848, 21.351], [8.63, 7.341, 22.882], [7.478, 2.088, 22.452], [2.722, 8.759, 15.531], [10.06, 9.132, 17.133], [5.136, 1.906, 17.137], [2.23, 2.095, 22.454], [1.174, 5.877, 18.691], [0.934, 3.846, 22.827], [8.952, 9.088, 21.065], [0.91, 9.192, 18.736], [4.544, 9.372, 17.072], [10.069, 7.34, 21.357], [10.065, 3.84, 21.352], [0.981, 9.084, 20.874], [7.48, 5.59, 22.455], [10.223, 0.362, 19.293], [5.928, 9.073, 18.702], [3.382, 7.348, 22.884], [3.555, 0.602, 17.8], [0.048, 5.724, 17.004], [5.464, 5.377, 16.956], [7.126, 0.132, 18.062], [6.228, 9.087, 20.87], [6.188, 7.341, 22.828], [9.246, 3.93, 17.264], [2.595, 2.388, 17.706], [6.184, 3.844, 22.826], [2.23, 5.596, 22.458], [4.919, 0.361, 19.306], [0.977, 2.089, 20.87], [8.342, 7.472, 15.293], [6.346, 5.578, 18.682], [6.228, 5.591, 20.869], [9.017, 2.257, 13.239], [0.978, 5.589, 20.872], [7.755, 3.198, 18.338], [8.608, 4.114, 15.508], [3.376, 0.347, 22.876], [8.95, 2.088, 21.062], [6.644, 1.162, 14.086], [0.938, 7.34, 22.833], [0.934, 0.345, 22.827], [2.16, 7.652, 18.346], [4.138, 3.805, 17.118], [5.131, 7.216, 19.212], [10.066, 0.34, 21.352], [3.956, 3.633, 15.217], [3.684, 6.734, 17.451], [7.2, 5.496, 14.403], [5.188, 2.221, 14.78], [1.918, 10.228, 16.852], [1.724, 4.942, 15.052], [10.0, 2.754, 9.216], [2.247, 0.287, 19.244], [5.272, 9.24, 11.954], [2.916, 6.91, 15.624], [8.897, 0.02, 14.719], [9.636, 8.219, 13.335], [6.709, 9.672, 15.648], [2.012, 3.497, 9.526]]}, "structure_after_r2SCAN": {"cell_angstrom": [10.5, 10.5, 28.0], "elements": "Si O O Si O O Si O O O O O O O O O O O Si Si O Si O O O O Si Si O O Si O O Si Si O Si O Si Si O O O O Si Si O O O O O O O Si Si O O O Si Si Si O O Si O O O Si O O O Si O Hf Hf O Hf O O O Hf O O Hf O O O O O O Hf Hf Hf O O O O Hf O Hf Hf O O Hf Hf O O Hf O Hf Hf O Hf O Hf O Hf O O O O O Hf O O Hf O O O Hf O O O O O O O O O O O Hf O Hf O Li Sr Li O Sr Li O O O O Sr Sr Li", "tags": "11011001011100100110111101100100010001010000011110010010001101101000101011122212211221222112121122221112122112222112111122112212112121122122111211111111111111", "positions_angstrom": [[5.682, 9.369, 10.424], [3.325, 6.721, 9.637], [6.627, 9.704, 5.259], [0.013, 2.03, 13.227], [8.123, 6.573, 11.875], [6.718, 4.893, 7.453], [4.509, 2.993, 8.166], [5.883, 2.931, 9.002], [7.6, 8.615, 7.551], [0.844, 9.191, 14.615], [7.419, 4.691, 10.054], [9.086, 1.454, 10.18], [5.556, 5.339, 5.116], [1.045, 4.351, 5.776], [4.286, 9.712, 9.666], [8.348, 3.036, 8.116], [1.243, 9.675, 5.39], [9.843, 4.849, 10.829], [2.198, 6.956, 10.785], [0.204, 8.68, 6.166], [6.518, 8.092, 9.853], [8.29, 0.236, 10.636], [6.736, 0.078, 10.152], [2.85, 7.81, 11.982], [4.457, 6.346, 7.235], [2.23, 2.115, 10.712], [3.675, 9.123, 12.521], [7.862, 9.688, 6.336], [9.864, 2.401, 6.079], [-0.013, 5.889, 13.283], [4.021, 10.445, 8.275], [7.293, 3.114, 5.668], [2.915, 6.08, 5.142], [0.407, 4.948, 12.073], [3.371, 5.82, 8.298], [4.822, 3.277, 6.586], [7.117, 3.914, 8.696], [1.104, 10.27, 9.986], [1.555, 5.878, 6.032], [8.515, 5.78, 10.572], [3.652, 4.265, 8.715], [3.831, 10.454, 5.155], [1.917, 5.953, 7.613], [3.85, 1.557, 8.365], [6.113, 4.17, 6.114], [7.946, 0.807, 13.557], [8.705, 6.752, 9.227], [2.866, 10.407, 12.03], [0.452, 0.827, 12.241], [1.891, 1.73, 6.008], [5.171, 9.845, 7.294], [1.77, 5.489, 11.331], [8.015, 0.734, 6.824], [0.844, 2.901, 6.513], [1.718, 0.746, 11.208], [9.223, 9.119, 5.658], [2.683, 10.059, 7.44], [0.941, 3.118, 8.126], [0.309, 9.044, 9.389], [7.912, 8.132, 9.046], [2.395, 0.167, 5.953], [3.897, 9.082, 14.117], [8.201, 10.293, 12.217], [8.362, 2.306, 6.645], [0.856, 7.711, 10.163], [4.749, 7.971, 5.236], [0.517, 7.113, 5.775], [4.431, 6.442, 5.621], [9.062, 9.243, 9.793], [0.293, 8.938, 7.773], [0.608, 3.477, 12.754], [5.069, 9.499, 5.695], [2.294, 4.751, 17.753], [6.107, 1.63, 18.777], [0.592, 1.665, 18.866], [3.397, 8.81, 21.129], [4.515, 7.062, 21.418], [5.88, 0.059, 22.89], [9.9, 7.186, 19.255], [3.396, 5.316, 21.129], [4.512, 0.061, 21.415], [0.524, 1.652, 14.696], [-0.228, 3.595, 19.17], [7.178, 8.804, 22.518], [3.397, 1.813, 21.127], [7.856, 5.453, 17.994], [8.648, 5.308, 21.13], [5.924, 1.805, 20.932], [8.322, 0.055, 22.94], [9.96, 1.703, 17.192], [-0.102, 0.095, 15.846], [1.93, 8.809, 22.522], [8.752, 7.135, 17.119], [3.073, 3.563, 22.942], [6.946, 7.898, 17.545], [4.844, 3.516, 19.246], [8.322, 3.553, 22.939], [4.512, 3.564, 21.415], [8.327, 7.057, 22.946], [7.175, 1.804, 22.516], [2.527, 8.608, 15.526], [9.834, 8.898, 17.115], [4.8, 1.634, 17.211], [1.927, 1.811, 22.517], [0.893, 5.658, 18.792], [0.631, 3.561, 22.891], [8.649, 8.804, 21.129], [0.609, 8.91, 18.795], [4.259, 9.126, 17.087], [9.766, 7.056, 21.421], [9.762, 3.556, 21.416], [0.678, 8.8, 20.938], [7.177, 5.306, 22.518], [9.914, 0.061, 19.353], [5.668, 8.8, 18.709], [3.079, 7.063, 22.948], [3.26, 0.331, 17.882], [-0.253, 5.547, 17.149], [4.995, 5.124, 17.094], [6.84, -0.068, 18.127], [5.926, 8.803, 20.934], [5.885, 7.057, 22.892], [8.988, 3.735, 17.398], [2.276, 2.104, 17.829], [5.881, 3.56, 22.89], [1.927, 5.312, 22.521], [4.63, 0.062, 19.362], [0.674, 1.805, 20.934], [8.314, 7.193, 15.204], [6.009, 5.197, 18.731], [5.925, 5.306, 20.933], [8.861, 2.118, 13.207], [0.675, 5.305, 20.936], [7.296, 3.047, 18.214], [8.985, 3.862, 15.512], [3.073, 0.062, 22.94], [8.646, 1.804, 21.126], [6.442, 1.062, 13.994], [0.636, 7.056, 22.897], [0.631, 0.061, 22.891], [1.906, 7.374, 18.523], [3.759, 3.503, 17.148], [4.951, 6.946, 19.257], [9.763, 0.055, 21.416], [3.48, 3.32, 15.274], [3.356, 6.425, 17.43], [7.95, 5.151, 13.956], [4.763, 2.122, 14.499], [1.66, 9.982, 16.881], [1.251, 4.671, 15.233], [10.015, 2.696, 9.258], [1.936, -0.009, 19.311], [5.207, 9.086, 11.928], [2.447, 6.765, 15.668], [8.668, -0.124, 14.723], [9.553, 8.183, 13.321], [6.401, 9.52, 15.638], [2.05, 3.354, 9.51]]}, "run_times": ["melt and quench of 2 cells with the learned potential PET-MAD, 64 runs (158 atoms): 2,682 to 5,552 s each on 4 vCPUs (AMD EPYC, Intel Xeon).", "r²SCAN relaxation, 128 runs (158 atoms): 75 to 1,528 s each on 16 vCPUs (AMD EPYC, Intel Xeon).", "HSE06 single point, 4 runs (158 atoms): 374 to 922 s each on 16 vCPUs (AMD EPYC, Intel Xeon)."]}